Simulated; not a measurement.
{"subject": "Diffusion of one P adatom on bare TiN(111), ending in Ti", "series": ["Adatoms on bare TiN(111), ending in Ti, in which the adatom changes", "P adatoms on bare faces of compounds and semiconductors, in which the substrate changes"], "substrate": "The cell has Ti₄₈N₃₆O₁₂ and one adatom, in 10.35 × 10.35 Å at 120°, and is 23.7 Å high. The slab was cut from the bulk crystal, with 7 atomic layers, of which 4 are Ti. The lowest 3 are held at the bulk's places. A held layer of O covers its back. Its lattice constants are r²SCAN+rVV10's. This slab's lowest state is magnetic in r²SCAN+rVV10, and more weakly so in RPBE, which wasn't checked against a measurement. In rev-vdW-DF2 the slab's moments of over 0.3 μB are all parallel. The clean slab was relaxed in each semilocal method, also from one random shake, which found nothing lower by over 0.02 eV.", "method": {"rev-vdW-DF2": "Plane-wave PAW in the DFT code, with a cutoff of 510 eV (the middle of a smooth one), 3 × 3 k-points centred on Γ, Gaussian smearing of 0.15 eV extrapolated to zero, and a dipole correction. Spin is collinear, with a free moment. Each site and saddle is converged to 0.03 eV/Å on DFT's own forces, and each saddle's DFT curvature along its path is negative or nearly zero, unless a doubt says otherwise. Forces had an SCF tolerance of 1e-6 eV an atom, which is looser than the default. Each energy had the default, and the program's search for lower electronic states. In a magnetic slab that search keeps the order of the slab's moments.", "r²SCAN+rVV10": "Converged in the same way in the same cell, with a cutoff of 570 eV. Its points began at rev-vdW-DF2's, and it had no search of its own for other sites or paths.", "RPBE": "Converged in the same way in the same cell, with a cutoff of 510 eV. Its points began at rev-vdW-DF2's, and it had no search of its own for other sites or paths.", "search": "The learned potential PET-MAD-S v1.6.0 and then PET-OMAD-S v1.0.0, corrected to this case's 51 rev-vdW-DF2 points, proposed the structures. From 6 unlike places it found 2 sites and traced 4 paths between sites. Exchange with the surface's atoms isn't covered. Every energy here is DFT's, but which sites a saddle joins, and the stability of each point in other directions, rest on that corrected potential.", "left_out": "The energies have no zero-point or thermal part, and no spin–orbit coupling. The cell is neutral, and the surface has no defects but those named."}, "known_errors": ["Against 87 measured barriers on flat faces, mostly of metals, r²SCAN+rVV10's median error is 26% (0.08 eV), more often too high than too low, which misses our mark of 20%. Between cases that share an adatom or a substrate and differ by over 0.1 eV, it has the right order in 169 of 186 pairs, with a mean error of 47% of the mean difference. The measurements have errors too, and those of different laboratories sometimes differ severalfold. Only 9 of them aren't on metals (Ge(001), Si(001), TiO2(110), graphene), and there the median error is 31% (0.09 eV), or 26% in PBEsol.", "Against 26 measured adsorption energies of metal atoms, nearly all on metals, r²SCAN+rVV10's median error is 26% (0.53 eV; always guessing the measured median gives 15%), and it binds too strongly in 21. That misses our mark of 10%.", "A harder search from other starts, begun on another potential, was made for 19 random cases of this sort (4 slower ones, on the less symmetric faces above all, had not ended, and may do worse). It changed 1 of 18 barriers by over 0.03 eV (+0.12 eV), and 3 more had a value in only one of the searches. Rearranged structures are only met by chance, and it met one over 0.1 eV below the usual search's lowest in 4 of those cases. In one its lowest site was 0.1 eV (3%) lower.", "Thicker or wider slabs of this sort weren't tried with an adatom."], "meanings": "An adsorption energy is from the clean slab and the free atom, and is negative where the atom binds. A barrier for hopping is the highest saddle on the lowest route that was found from the adatom's lowest site to a copy of it, less that site's energy. A structure counts as rearranged, and not as a site, if an atom of the slab has left its place, or if the adatom lies over 2 Å below where it would touch the slab from above (by covalent radii).", "doubts": ["Some of these results are doubtful; see the notes after them."], "energies_eV": {"barrier for hopping, in the easiest direction": {"rev-vdW-DF2": 0.228, "r²SCAN+rVV10": 0.255, "RPBE": 0.212}, "adsorption energy": {"rev-vdW-DF2": -5.867, "r²SCAN+rVV10": -5.843, "RPBE": -5.268}}, "agreement_between_methods": ["The barrier for hopping spans 0.043 eV among these 3 methods, or 19% of their mean size.", "The adsorption energy spans 0.599 eV among these 3 methods, or 11% of their mean size.", "They agree on the sign of each energy that more than one of them gives."], "rates_per_second": {"about": "At 25, 100, 250 and 400 °C, for crossing one copy of that saddle from the site that its barrier counts from, by transition-state theory with no tunnelling or recrossing. Every method takes rev-vdW-DF2's prefactors, which treat the adatom alone, on a held slab, as a quantum harmonic oscillator. The prefactors haven't been checked against measurements, and an error of 0.1 eV in a barrier changes a rate 49-fold at 25 °C and 5.6-fold at 400 °C.", "hopping, in the easiest direction": {"prefactor": "7.6e12, 7.5e12, 7.4e12, 7.4e12 (from vibrations of 4.6, 4.6 and 9.6 THz at the site, and 2.9 and 9.6 THz across the saddle)", "rev-vdW-DF2": "1.1e9, 6.3e9, 4.7e10, 1.5e11", "r²SCAN+rVV10": "3.7e8, 2.7e9, 2.6e10, 9.1e10", "RPBE": "2.0e9, 1.0e10, 6.7e10, 1.9e11", "fastest_over_slowest": "5.3, 3.8, 2.6, 2.1"}}, "routes_in_rev-vdW-DF2": {"barrier for hopping, in the easiest direction": "Routes of this height span the whole plane. On the corrected potential one of them has 1 move, of 3.0 Å, and advances by (0.0, 3.0) Å."}, "sites_and_saddles_in_rev-vdW-DF2": {"lowest site": {"nearest_neighbours_A": "3 Ti at 2.44", "height_over_the_clean_slab's_outermost_atom_A": 1.78, "most_displaced_atom_of_the_slab": "Ti, by 0.04 Å", "adatom's_Bader_charge_e": -1.21, "adatom's_Hirshfeld_moment_muB_along_the_top_layer's": 0.0, "change_in_the_work_function_eV": 0.24, "atoms_around_the_adatom_A": "P 0.00 0.00 0.00; Ti 0.85 -1.48 -1.75; Ti -1.70 0.00 -1.75; Ti 0.85 1.48 -1.75; N -0.86 -1.49 -2.90; N 1.72 0.00 -2.90; N -0.86 1.49 -2.90; Ti -1.72 -2.98 -1.79; Ti -1.72 2.98 -1.79; Ti 3.44 0.00 -1.79; Ti 0.00 0.00 -4.11"}, "saddle of the hop": {"energy_over_the_lowest_site_eV": 0.228, "nearest_neighbours_A": "1 Ti at 2.45, 1 Ti at 2.46, 1 Ti at 2.47", "height_over_the_clean_slab's_outermost_atom_A": 1.8, "most_displaced_atom_of_the_slab": "N, by 0.09 Å", "adatom's_Bader_charge_e": -1.18, "adatom's_Hirshfeld_moment_muB_along_the_top_layer's": 0.0, "change_in_the_work_function_eV": 0.26, "adatom's_rough_share_of_the_motion_along_the_path": 0.92, "atoms_around_the_adatom_A": "P 0.00 0.00 0.00; Ti -0.83 -1.46 -1.79; Ti -0.83 1.47 -1.78; Ti 1.71 0.01 -1.78; N 0.02 0.01 -2.99; Ti -3.44 0.01 -1.79; Ti 1.74 -2.98 -1.80; Ti 1.74 3.00 -1.80; N -2.58 -1.48 -2.90; N -2.58 1.50 -2.90; N 0.02 -2.99 -2.90; N 2.60 -1.49 -2.90; N 0.02 3.00 -2.90; N 2.60 1.51 -2.90"}}, "clean_surface": {"work_function_eV": {"rev-vdW-DF2": 4.71, "r²SCAN+rVV10": 4.57, "RPBE": 4.34}, "top_layer's_d_band_centre_from_the_Fermi_level_eV": {"rev-vdW-DF2": {"Ti": 1.06}}, "largest_Hirshfeld_moment_of_an_atom_muB": {"rev-vdW-DF2": 0.62, "r²SCAN+rVV10": 0.79, "RPBE": 0.7}}, "free_atom": {"moment_muB": {"rev-vdW-DF2": 3.0, "r²SCAN+rVV10": 3.0, "RPBE": 3.0}}, "notes_on_the_results": {"doubts": ["The search in rev-vdW-DF2 ended with a site or path that DFT hadn't converged and that might change a barrier.", "For the saddle of the hop, the program warned in rev-vdW-DF2 that it couldn't confirm the electronic state as the lowest.", "For the lowest site and saddle of the hop, the program warned in r²SCAN+rVV10 that it couldn't confirm the electronic state as the lowest.", "For the saddle of the hop, the program warned in RPBE that it couldn't confirm the electronic state as the lowest."]}, "run_times": ["r²SCAN+rVV10 relaxation of a clean slab (96 atoms): 1,383 s on 16 vCPUs (AMD EPYC).", "rev-vdW-DF2 relaxation of a clean slab, 2 runs (96 atoms): 55 to 459 s each on 16 vCPUs (AMD EPYC).", "search for sites and paths on the learned potential PET-MAD-S v1.6.0 (97 atoms): 86 s on 8 vCPUs (AMD EPYC).", "rev-vdW-DF2 single points that steer the search in the DFT code, 3 runs (97 atoms): 259 to 560 s each on 16 vCPUs (Intel Xeon, Intel Xeon 6975P-C).", "search for sites and paths on the learned potential PET-OMAD-S v1.0.0, corrected to the DFT points so far, 5 runs (97 atoms): 133 to 358 s each on 8 vCPUs (AMD EPYC, Intel Xeon).", "rev-vdW-DF2 points that settle a minimum, and its search for lower states, in the DFT code, 3 runs (97 atoms): 1,925 to 2,215 s each on 16 vCPUs (Intel Xeon).", "rev-vdW-DF2 points that settle a saddle, and its search for lower states, in the DFT code, 2 runs (97 atoms): 776 to 4,700 s each on 16 vCPUs (Intel Xeon).", "convergence of a site or saddle in the DFT code, with no result as it ran out of memory: 6,609 s on 16 vCPUs (Intel Xeon).", "rev-vdW-DF2 points that settle a saddle, and its search for lower states, in the DFT code (97 atoms): 821 s on 32 vCPUs (AMD EPYC).", "rev-vdW-DF2 single point of a clean slab, with the search for lower states, in the DFT code (96 atoms): 538 s on 16 vCPUs (AMD EPYC).", "rev-vdW-DF2 states of a free atom in the DFT code (1 atoms): 55 s on 8 vCPUs (AMD EPYC 9755).", "rev-vdW-DF2 single points for the adatom's vibrations in the DFT code, 2 runs (97 atoms): 471 to 884 s each on 16 vCPUs (AMD EPYC 9755, Intel Xeon).", "r²SCAN+rVV10 single point of a clean slab, with the search for lower states, in the DFT code (96 atoms): 1,180 s on 16 vCPUs (AMD EPYC).", "r²SCAN+rVV10 states of a free atom in the DFT code (1 atoms): 82 s on 8 vCPUs (Intel Xeon).", "r²SCAN+rVV10 points that settle a saddle, and its search for lower states, in the DFT code (97 atoms): 1,937 s on 32 vCPUs (Intel Xeon).", "r²SCAN+rVV10 points that settle a minimum, and its search for lower states, in the DFT code (97 atoms): 1,366 s on 32 vCPUs (Intel Xeon).", "RPBE relaxation of a clean slab, 2 runs (96 atoms): 45 to 466 s each on 16 vCPUs (AMD EPYC).", "RPBE single point of a clean slab, with the search for lower states, in the DFT code (96 atoms): 516 s on 16 vCPUs (AMD EPYC).", "RPBE states of a free atom in the DFT code (1 atoms): 16 s on 8 vCPUs (AMD EPYC 9755).", "RPBE points that settle a saddle, and its search for lower states, in the DFT code (97 atoms): 1,754 s on 16 vCPUs (Intel Xeon).", "RPBE points that settle a minimum, and its search for lower states, in the DFT code (97 atoms): 1,220 s on 16 vCPUs (Intel Xeon)."]}